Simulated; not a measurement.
{"formula": "Cu3Au", "space_group": "Pm-3m", "property": "the elastic constants, and the bulk, shear and Young's moduli", "method": {"name": "small strains, starting from the crystal as relaxed in vdW-DF3-opt2", "program": "VASP 6.6.1", "run_in": "vdW-DF3-opt2", "as_run": ["VASP strained the relaxed crystal, in vdW-DF3-opt2."], "in_general": "The cell is strained slightly along each independent direction, its atoms are relaxed, and the elastic constants are read from the stresses, in the ground state's own method and magnetic order. The moduli are Hill's means for a dense polycrystal at 0 K. They say how a perfect crystal gives at first, and nothing of when it yields or breaks. Our DFT code, VASP or ABINIT gives the forces and stresses, and our own scripts fit the constants to them. Outside our DFT code they also relax the atoms, and they correct VASP's stress for its cutoff."}, "notes": ["VASP strained the relaxed crystal, in vdW-DF3-opt2."], "structure": {"cell": {"a": 3.753}, "sites": [["Cu", "3c", 0, 0.5, 0.5], ["Au", "1a", 0, 0, 0]], "relaxed_in": "vdW-DF3-opt2", "starting_structure": "a measured one from the Crystallography Open Database"}, "values": {"bulk_modulus_in_GPa": 151, "shear_modulus_in_GPa": 48, "Young's_modulus_in_GPa": 130}, "notes_on_the_results": {"notes": ["Elastic constants in GPa (atoms relaxed under strains of about 2%): C₁₁ = 189, C₁₂ = 133, C₄₄ = 68.2.", "A polycrystal, by Hill's mean: bulk modulus 151 GPa, shear modulus 47.8 GPa, Young's modulus 130 GPa, Poisson's ratio 0.36."]}, "run_times": {"this_calculation": ["The learned potential PET-OMat, finite-difference Hessian to precondition DFT's relaxation, 2 runs (4 atoms): 1 s each on 4 vCPUs (AMD EPYC).", "VASP, vdW-DF3-opt2 relaxation in a fixed cell for the elastic constants, 2 runs (4 atoms, 20×20×20 k-mesh, 1 step): 4.8 to 6.4 min each on 16 vCPUs.", "Together these used 3.0 vCPU-hours."]}}